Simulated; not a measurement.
{"formula": "Sm2Ti2O7", "space_group": "Fd-3m", "property": "refractive index and optical absorption", "method": {"name": "r²SCAN by independent particles, moved to HSE06's gap, without excitons, local fields, phonons or spin–orbit coupling", "program": "our DFT code"}, "notes": ["The 4f electrons of Sm are held in the core, so every transition from or to them is missing, and the real crystal can absorb light below these onsets.", "The onsets share the error of HSE06's gap. In our tests on 35 oxides of early transition metals to which it gave over 4 eV, HSE06's gap was always wider than the measured one, mostly an edge of absorption, by 1.0 eV on average.", "The remaining notes are on the crystal's structure and ground state.", "A real form can lie above another if it is made at high pressure or temperature. DFT can also misrank two forms, as r²SCAN puts rutile above anatase, and hcp Co above bcc.", "Sm is calculated as trivalent, with its 4f electrons held in the core, so their moment and levels are left out. Its PAW file is pslibrary's, regenerated with an added f projector that was set by agreement with VASP.", "Sm's empty 4f level may really lie below the conduction band, and narrow the gap.", "The gap in r²SCAN is usually too narrow, unless a real 4f level lies inside it."], "structure": {"origin_choice": 2, "cell": {"a": 10.231}, "sites": [["Sm", "16c", 0, 0, 0], ["Ti", "16d", 0.5, 0.5, 0.5], ["O", "8a", 0.125, 0.125, 0.125], ["O", "48f", 0.4235, 0.125, 0.125]], "relaxed_in": "r²SCAN", "starting_structure": "a calculated one from the Materials Project"}, "values": {"refractive_index_at_long_wavelengths": 2.2, "electronic_permittivity": 4.85, "refractive_index_at_589_nm": 2.27, "abbe_number": 24, "onset_of_direct_absorption_at_1_per_μm_eV": 4.5, "onset_above_band_gap_eV": 0.02, "onset_of_direct_absorption_at_10_per_μm_eV": 4.73, "direct_absorption_at_589_nm_per_μm": 0, "efficiency_of_an_ideal_solar_cell_0.5_μm_thick_by_direct_absorption_percent": 0.0}, "ground_state": {"method": "r²SCAN", "program": "our DFT code", "energy_above_hull_meV_per_atom": 28, "magnetic_order_without_4f_moments": "none"}, "notes_on_the_results": {"notes": ["Every transition is moved up by 1.20 eV, which makes the least direct gap 4.49 eV, as in HSE06. That is also its band gap, to within 0.02 eV.", "The transition across r²SCAN's least direct gap, at Γ, is allowed: its Kane energy 2|p|²/m is 1.72 eV, as a mean over polarisations. Several states lie at each end, and the Kane energy is summed over those at one end.", "Up to 11 eV, the mean ε₂, smoothed, has peaks of 7.7 at 5.6 eV, 6.7 at 8.3 eV and 5.7 at 9.7 eV.", "The remaining notes are on the crystal's structure and ground state.", "The crystal lies 28 meV per atom above another structure of this formula, one built by analogy with a form of Tm₂Ti₂O₇, in space group P2_1."], "on_the_method": {"known_error": "We have no test with 4f electrons held in the core, and in our tests on 54 other crystals with direct gaps over 1.2 eV, it missed the refractive index measured below the gap by 3% on average."}}, "run_times": {"this_property": ["Our DFT code, HSE06 single point with band energies (22 atoms, 3×3×3 k-mesh, bands at 5 k-points): 1.7 min on 16 vCPUs (AMD EPYC).", "Our DFT code, r²SCAN single point with independent-particle optics, 2 runs (22 atoms, 4×4×4 k-mesh): 18 s (1 k-point for the optics, 74 empty bands) and 3.1 min (101 empty bands) on 4 vCPUs (AMD EPYC).", "Together these used 40 vCPU-minutes."]}}